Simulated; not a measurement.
{"formula": "YPt4Au", "space_group": "F-43m", "property": "Mössbauer parameters", "of": {"nucleus": "197Au"}, "method": {"name": "r²SCAN", "program": "dft", "known_error": "In our tests on ten salts, and no alloy, its splittings missed the measured ones by 0.4 mm/s on average, and by as much where they were small."}, "notes": ["The parameters are for atoms at rest. They are calculated with harder PAW data than usual. Velocities are for the γ ray of 77.3 keV.", "The values leave out spin–orbit coupling."], "structure": {"cell": {"a": 7.518}, "sites": [["Y", "4a", 0, 0, 0], ["Pt", "16e", 0.6245, 0.6245, 0.6245], ["Au", "4c", 0.25, 0.25, 0.25]], "relaxed_in": "r²SCAN", "starting_structure": "a calculated one from the Alexandria database"}, "values": {"sites": {"Au": {"isomer_shift_mm_per_s": null, "quadrupole_splitting_mm_per_s": 0}}}, "ground_state": {"method": "r²SCAN", "program": "dft", "energy_above_hull_meV_per_atom": 0, "magnetic_order": "none"}, "notes_on_the_results": {"notes": ["At Au the isomer shift comes out as +0.34 mm/s.", "By Löwdin's projections, Au's d orbitals hold 9.75 electrons. These counts move charge from anions to cations, so they compare only between sites with like neighbours, and to about 0.03 electron.", "The isomer shift is against a source in Pt, from the density at the nucleus by a straight line that is fitted to the measured shifts of 12 sites. It misses those by nearly a fifth of their range, so the shift isn't given as a value.", "The remaining notes are on the crystal's structure and ground state.", "Spin–orbit coupling takes the ground state's density of states at the Fermi level from 0.47 to 0.57 per eV per atom."]}, "run_times": {"this_property": ["r²SCAN single point with electric field gradients, 2 runs (6 atoms, 800 eV cutoff): 19 s (12×12×12 k-mesh) and 45 s (16×16×16 k-mesh) on 4 vCPUs (AMD EPYC).", "r²SCAN single point (6 atoms, 1,024 k-points): 10 s on 4 vCPUs (AMD EPYC).", "Together these used 4.9 vCPU-minutes."]}}